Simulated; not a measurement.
{"formula": "Ga7AlP8", "space_group": "F-43m", "property": "phonon-limited carrier mobility", "of": {"carriers": "holes"}, "method": {"name": "Iterated Boltzmann equation with all phonons and electron–phonon matrix elements in PBEsol at the structure given, dipoles and quadrupoles included, on bands that our own script fitted to HSE06's, with spin–orbit coupling in the bands but not in the permittivities", "program": "ABINIT 10.8.3, and our DFT code for HSE06's bands", "known_error": "It leaves out defects, dopants and two-phonon scattering, and in our tests on ten mobilities it gave 0.7 to 3.2 times the measured value, and typically 1.7 times."}, "notes": ["The mobility is the ordered model's. Order can split the bands' edges, and scattering by disorder is left out, so the disordered alloy's may be several times lower.", "The permittivities are PBEsol's, with its gap widened by 0.79 eV, as much as HSE06 widens it between PBEsol's edges. 1/ε∞ − 1/ε₀, together with the polar phonons' energy, sets how strongly those of long wavelength scatter. The polar phonons that scatter most may lie below the highest. At shorter wavelengths the scattering keeps more of PBEsol's own screening.", "The remaining notes are on the crystal's structure and ground state.", "The gap in r²SCAN is typically 20 to 30% too narrow, by our tests."], "caution": "Some of these results are doubtful; see the notes after them.", "structure": {"cell": {"a": 10.912}, "sites": [["Ga", "4a", 0, 0, 0], ["Ga", "24g", 0.0001, 0.25, 0.25], ["Al", "4b", 0.5, 0.5, 0.5], ["P", "16e", 0.375, 0.375, 0.375], ["P", "16e", 0.875, 0.875, 0.875]], "relaxed_in": "r²SCAN", "starting_structure": "an ordered model of a disordered alloy, made by putting other elements into a structure from the Materials Project or the Crystallography Open Database and relaxing it with the learned potential PET-OMat"}, "values": {"drift_mobility_300K_cm2_per_V_s": 230, "weighted_mobility_300K_cm2_per_V_s": 210, "diffusion_coefficient_300K_cm2_per_s": 5.9, "momentum_relaxation_time_300K_fs": 68, "acoustic_branches_share_of_resistance_to_nearest_5_percent": 25, "conductivity_mass_300K_in_electron_masses": 0.52, "density_of_states_mass_of_all_valleys_300K_in_electron_masses": 0.94, "effective_density_of_states_300K_1e19_per_cm3": 2.3, "modelled_seebeck_coefficient_at_1e18_per_cm3_300K_microvolt_per_K": 450, "modelled_highest_power_factor_300K_microwatt_per_cm_K2": 27, "electronic_permittivity": 9.1, "static_permittivity": 11.1, "highest_phonon_energy_meV": 56}, "ground_state": {"method": "r²SCAN", "program": "our DFT code", "energy_above_hull_meV_per_atom": 2, "magnetic_order": "none"}, "notes_on_the_results": {"notes": ["The power factor isn't converged with the carriers' mesh of wavevectors.", "The holes lie in one valley at Γ. The band nearest the gap holds 88% of the holes, and the next bands hold the rest.", "The Seebeck coefficient and the power factor are from a model with these carriers alone, in which the conductivity is a power of the energy, fitted to the Boltzmann equation's solution. The power factor is the highest within the doping that the model covers, at about 3 × 10¹⁹ per cm³. The model leaves out scattering by dopants, screening by their carriers, and phonon drag. In our tests on 19 samples of seven crystals, within the doping that it covers, the model gave 0.3 to 1.4 times the measured Seebeck coefficients, and typically 0.8 times. It gave 1.2 to 6 times four measured power factors. With a third as many wavevectors the power factor is 32% higher, so it isn't converged. On that mesh the mobility changes the other way, so the difference comes from the model's fitted exponent or the density-of-states mass.", "With PBEsol's own bands (conductivity mass 0.53 mₑ) and electronic permittivity (10.5), the mobility would be about the same. With a third as many wavevectors for the carriers, the mobility is 14% lower, so a finer mesh would probably raise it further.", "The carriers' mesh leaves some of these values rough, and a second run, on a finer one, gave no result that could be used."]}, "run_times": {"this_property": ["ABINIT, PBEsol search for band valleys with its ground state (16 atoms, bands with spin–orbit coupling): 1.8 h on 32 vCPUs (AMD EPYC).", "ABINIT, PBEsol DFPT electron–phonon coupling with its ground state and iterative Boltzmann mobilities (16 atoms, 2×2×2 q-mesh, k-meshes up to 30×30×30 near the band edge, bands with spin–orbit coupling): 15 h on 60 vCPUs (AMD EPYC).", "ABINIT, PBEsol DFPT electron–phonon coupling with its ground state and iterative Boltzmann mobilities, unfinished (16 atoms, 2×2×2 q-mesh, bands with spin–orbit coupling): 3.9 h on 60 vCPUs (Intel Xeon)."]}}